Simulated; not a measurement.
{"material": "amorphous Sb₄₀Ge₂₅Te₃₅", "family": "selector and phase-change alloys", "design": {"base": "Ge", "second": "Te", "second_percent": 35, "third": "Sb", "third_percent": 40, "fourth": null, "fourth_percent": 0}, "nominal_atomic_percent": {"Ge": 25.0, "Sb": 40.0, "Te": 35.0}, "method": "One cell of this glass, which learned potentials quenched from the melt and DFT then relaxed. One cell's values scatter about the glass's. The melts were cooled under a load, which was chosen to bring six trial glasses near their measured densities. So fast a quench leaves more disorder than a real glass has, and the composition may really crystallise or unmix. VASP then calculated the cells in r²SCAN+rVV10 at one k-point, without spin. A cell counts as relaxed if no force is over 0.15 eV/Å. A learned potential proposes how the ions follow a strain or a field, and directions in which it slides are pinned. That can leave one cell's modulus a fifth too high. The moduli are Voigt's averages, an upper bound. Neighbours are counted within 0.4 Å of the sum of their covalent radii but not across four-membered rings, and their means are over the atoms. The mean bond length averages each kind of bond's median. The formation energy is from the elements' crystals and molecules, whose runs had their own cutoff and k-meshes, with no correction. The electrons' responses are plain r²SCAN's. The spectrum is of independent electrons on a finer mesh, with the empty bands raised by HSE06's shift. Tauc's line is fitted where α is 100,000 to 400,000 per cm. The index is at 1550 nm, from that spectrum alone. The index leaves out the defects' absorption, below the Tauc gap or under 0.25 eV in r²SCAN. A nearly gapless cell's index can be a fifth from the others'.", "check_against_measurements": {"summary": "Against measurements on chalcogenide films and glasses, this method's mean error, and its root-mean-square error in a change, were: density 3% low and 4% (32 cases, and 1 with no value); Young's modulus 14% low and 20% (32 cases); index 7% high and 11% (18 cases); dielectric constant κ 4% high and 24% (8 cases, and 2 with no value); Tauc gap 22% low and 29% (27 cases). Over amorphous materials of all sorts, they were 1% high and 2% for 50 bond lengths, and 1% high and 13% for 53 coordination numbers. Between like materials the Tauc gap did no better than predicting no change. There were too few cases to judge dielectric constant κ. No formation energy or thermal conductivity was compared.", "properties": {"density": {"bar": "met", "least_change_taken_as_resolved": "10%"}, "Young's modulus": {"bar": "missed, with an error in a change of 20%, against a bar of 13% and 44% for predicting no change", "least_change_taken_as_resolved": "22%"}, "refractive index": {"bar": "missed, with an error in a change of 11%, against a bar of 3.5% and 22% for predicting no change", "least_change_taken_as_resolved": "13%"}, "mean bond length": {"bar": "missed, with an error in a change of 2.7% among films, against a bar of 2% and 22% for predicting no change", "least_change_taken_as_resolved": "4%"}, "mean coordination number": {"bar": "missed, with an error in a change of 13% (15% among films), against a bar of 10% and 69% for predicting no change", "least_change_taken_as_resolved": "17%"}}, "failed": {"Tauc gap, between like materials": "an error in a change of 29%, against a bar of 9% and 24% for predicting no change"}}, "atoms_in_the_cell": {"Ge": 25, "Sb": 40, "Te": 35}, "density_g_per_cm3": 5.719, "youngs_modulus_gpa": 28.451, "mean_coordination": 2.96, "mean_bond_length_angstrom": 2.769, "formation_energy_ev_per_atom": 0.081, "bulk_modulus_gpa": 20.553, "shear_modulus_gpa": 11.207, "failures": [], "structure_from_the_learned_potential": {"cubic_cell_side_angstrom": 14.693, "positions_angstrom": {"Ge": [[4.35, 7.619, 12.986], [2.78, 0.178, 3.383], [9.909, 9.959, 6.092], [6.121, 11.388, 6.696], [5.753, 3.956, 11.737], [2.392, 8.732, 14.096], [2.407, 11.219, 0.111], [13.486, 1.761, 13.323], [5.426, 9.103, 5.938], [2.684, 11.396, 4.027], [13.795, 1.792, 2.743], [7.243, 13.326, 14.253], [12.882, 8.945, 12.749], [2.578, 13.727, 7.454], [10.227, 13.565, 5.14], [9.325, 2.487, 6.632], [5.025, 7.192, 7.412], [12.662, 10.925, 14.235], [12.803, 5.572, 3.354], [5.153, 1.67, 12.409], [10.346, 7.293, 6.098], [0.447, 8.24, 3.148], [4.746, 8.065, 2.52], [3.392, 7.647, 9.173], [12.681, 6.77, 5.455]], "Sb": [[13.865, 2.844, 9.314], [9.611, 2.361, 12.855], [7.537, 13.982, 7.675], [10.6, 4.139, 3.598], [7.452, 0.32, 12.179], [9.648, 13.164, 0.578], [4.735, 3.63, 1.407], [6.933, 5.352, 4.072], [3.204, 1.926, 14.287], [9.08, 10.535, 1.61], [10.1, 4.091, 10.465], [7.218, 6.266, 8.596], [6.224, 14.297, 1.788], [6.224, 3.631, 9.135], [13.143, 7.343, 1.436], [12.103, 3.87, 14.21], [7.682, 4.989, 13.278], [0.323, 4.175, 2.957], [3.538, 3.549, 8.065], [1.873, 14.445, 11.567], [11.895, 0.69, 8.731], [9.389, 12.269, 9.113], [2.109, 5.392, 9.879], [11.949, 10.411, 2.16], [12.77, 4.809, 11.12], [5.874, 13.276, 10.012], [6.145, 10.91, 13.751], [0.871, 10.678, 10.758], [13.571, 7.05, 9.208], [5.549, 1.439, 6.029], [9.006, 1.37, 9.031], [0.746, 2.409, 11.648], [4.048, 0.855, 10.073], [8.7, 5.127, 6.365], [3.492, 14.105, 0.928], [14.667, 5.14, 0.254], [0.258, 14.532, 4.467], [10.688, 12.032, 12.826], [11.003, 7.195, 13.504], [9.063, 6.615, 11.353]], "Te": [[7.999, 9.938, 8.14], [7.095, 2.19, 1.023], [8.474, 11.57, 4.355], [12.188, 13.0, 3.354], [0.681, 10.793, 2.317], [0.434, 13.315, 9.436], [5.013, 10.713, 1.709], [3.957, 5.411, 5.9], [7.288, 8.212, 4.328], [4.128, 11.492, 8.551], [4.497, 13.676, 5.043], [9.305, 9.495, 13.316], [0.585, 7.804, 12.384], [11.621, 0.368, 12.024], [14.104, 5.288, 7.079], [10.845, 7.674, 8.644], [3.63, 2.635, 3.874], [0.125, 12.136, 13.401], [11.454, 12.091, 7.183], [3.105, 8.805, 4.698], [1.005, 1.554, 6.511], [1.442, 9.087, 8.213], [6.33, 7.124, 14.62], [7.92, 1.691, 4.541], [13.452, 9.188, 5.261], [3.957, 12.105, 12.506], [12.785, 10.211, 10.421], [0.983, 12.048, 6.048], [2.487, 6.958, 1.279], [5.267, 8.567, 10.77], [3.455, 5.143, 12.423], [9.009, 5.856, 2.097], [14.546, 0.435, 0.628], [11.81, 1.921, 6.058], [11.305, 2.095, 1.779]]}}, "structure_relaxed_by_dft": {"cubic_cell_side_angstrom": 14.794, "positions_angstrom": {"Ge": [[4.394, 7.705, 13.038], [2.701, 0.103, 3.27], [9.663, 9.994, 5.705], [6.09, 11.465, 6.748], [5.795, 4.073, 11.762], [2.463, 8.95, 14.212], [2.359, 11.499, 0.091], [13.615, 1.7, 13.431], [5.42, 9.173, 5.969], [2.482, 11.486, 4.214], [14.167, 1.856, 2.673], [7.31, 13.581, 14.447], [13.049, 9.019, 12.855], [2.44, 13.843, 7.514], [10.138, 13.726, 5.34], [9.37, 2.539, 6.743], [5.097, 7.193, 7.366], [12.691, 10.956, 14.422], [13.123, 5.548, 3.386], [5.201, 1.785, 12.546], [10.57, 7.297, 6.075], [0.405, 8.307, 3.106], [4.708, 8.277, 2.482], [3.572, 7.703, 9.21], [12.904, 6.682, 5.539]], "Sb": [[13.778, 2.64, 9.368], [9.6, 2.435, 13.025], [7.599, 14.063, 7.775], [10.896, 4.099, 3.696], [7.476, 0.4, 12.303], [9.783, 13.184, 0.546], [4.633, 3.822, 1.591], [7.19, 5.516, 4.03], [3.227, 2.091, 14.432], [9.039, 10.727, 1.844], [10.125, 4.104, 10.547], [7.278, 6.274, 8.616], [6.341, 14.717, 1.867], [6.208, 3.675, 9.165], [13.104, 7.388, 1.475], [12.309, 3.85, 14.333], [7.811, 5.18, 13.172], [0.542, 4.25, 2.727], [3.522, 3.595, 8.112], [1.916, 14.526, 11.716], [11.78, 0.541, 9.082], [9.483, 12.237, 9.034], [2.183, 5.519, 9.894], [11.965, 10.599, 2.379], [12.834, 4.704, 11.19], [5.935, 13.277, 10.13], [6.213, 11.124, 13.993], [0.929, 10.728, 10.801], [13.744, 6.974, 9.35], [5.669, 1.221, 5.957], [8.957, 1.481, 9.168], [0.693, 2.364, 11.65], [4.125, 0.797, 10.217], [8.838, 5.194, 6.406], [3.678, 14.352, 0.823], [14.741, 5.354, 0.123], [0.149, 14.566, 4.407], [10.559, 11.738, 12.962], [11.201, 7.121, 13.383], [9.261, 6.81, 11.237]], "Te": [[8.06, 9.933, 8.007], [7.064, 2.535, 1.025], [8.162, 12.074, 4.264], [12.017, 13.28, 3.386], [0.598, 10.923, 2.355], [0.467, 13.415, 9.547], [4.92, 10.947, 1.758], [3.972, 5.37, 5.943], [7.316, 8.402, 4.304], [4.169, 11.541, 8.658], [4.434, 13.599, 4.882], [9.32, 9.251, 13.781], [0.674, 7.96, 12.472], [11.583, 0.327, 12.271], [14.384, 5.297, 7.185], [11.134, 7.846, 8.566], [3.669, 2.495, 3.984], [14.791, 12.234, 13.434], [11.403, 11.929, 7.041], [3.085, 8.874, 4.696], [0.916, 1.402, 6.525], [1.576, 9.137, 8.308], [6.184, 6.86, 0.01], [8.046, 1.705, 4.579], [13.679, 9.132, 5.331], [3.979, 11.863, 12.487], [12.941, 10.225, 10.513], [0.826, 12.082, 6.244], [2.518, 7.096, 1.251], [5.519, 8.494, 10.812], [3.469, 5.232, 12.437], [9.389, 5.97, 2.242], [14.727, 0.331, 0.596], [11.837, 1.852, 6.29], [11.591, 2.054, 1.867]]}}, "run_times": ["melt and quench on a learned NEP in LAMMPS, and an anneal on PET-MAD-S 1.6, 6 runs (100 atoms): 1,322 to 1,473 s each on 4 vCPUs (AMD EPYC).", "r²SCAN+rVV10 relaxation in VASP, 6 runs (100 atoms): 510 to 1,568 s each on 16 vCPUs (AMD EPYC, Intel Xeon).", "r²SCAN response to a field in VASP, with no result, 3 runs: 51 to 114 s each on 16 vCPUs (AMD EPYC, Intel Xeon).", "r²SCAN+rVV10 elastic constants in VASP, 6 runs (100 atoms): 1,177 to 1,513 s each on 16 vCPUs (AMD EPYC).", "HSE06 levels in VASP, 4 runs (100 atoms): 131 to 220 s each on 16 vCPUs (AMD EPYC, Intel Xeon).", "r²SCAN optical spectrum in VASP, 4 runs (100 atoms): 686 to 1,056 s each on 16 vCPUs (AMD EPYC, Intel Xeon).", "r²SCAN response to a field in VASP (100 atoms): 4,519 s on 16 vCPUs (AMD EPYC).", "r²SCAN+rVV10 force constants in VASP (100 atoms): 596 s on 16 vCPUs (AMD EPYC)."]}